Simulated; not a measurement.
{"step": "Ti(CH3)Cl3* + AlI2* → Ti(CH3)Cl2* + AlClI2*", "face": "γ-TiAl(110)", "about": "Part of a network of reactions for the thermal atomic layer deposition of TiAl on itself. The slab was cut from the crystal at rev-vdW-DF2's lattice (a = 2.808, c = 4.064 Å), and is 8.4 Å thick, with its lowest 57% of atoms held and Al outermost. Its indices are those of the usual four-atom cell, whose a is √2 times that one. In rev-vdW-DF2 it had the lowest surface energy, by only 1 to 3%, of 8 endings of 5 low-index faces that aren't polar, each in its smallest cell, at chemical potentials midway between those of the film's equilibria with its two neighbouring solids. In rev-vdW-DF2's tests of this slab with Cl, CO and an adatom, a finer k-mesh than the energies' moved an energy of adsorption by up to 0.02 eV (1.3%), a wider cell (where the site was the same) by 0.02 eV (1.4%), and more held layers by 0.09 eV (6.0%), where the percentages are of those energies' mean size. The film is taken to be this form of the crystal, though it may grow in another, or be amorphous. The clean slab has no moment in rev-vdW-DF2, but r²SCAN+rVV10 has a magnetic state that is 5 meV an atom lower, which isn't used.", "method": "Plane-wave PAW DFT in our DFT code. rev-vdW-DF2 made the structures and vibrations, from starts that learned potentials proposed, and r²SCAN+rVV10, optB88-vdW and RPBE are single points on those structures. optB88-vdW is close kin to rev-vdW-DF2, so their agreement shows little, and RPBE has no dispersion, so it binds large fragments too weakly. A star marks what is adsorbed. Each fragment is alone in its cell on a clean face, where a film that grows is crowded and rough. Energies are electronic, with no zero-point energy unless they say so. The slab is Al48Ti36, with its lowest 48 atoms held, in a cell of 1.37 nm² by 25 Å, with a dipole correction. Its k-mesh is 2×2 shifted for structures and 3×3 for energies, which are extrapolated from a Gaussian smearing of 0.2 eV. Each energy had a search for lower electronic states. rev-vdW-DF2's also tested for a magnet, and the other methods have spin only where it found one. Wavenumbers are with the slab held still, so by the reduced mass the stretch of a bond to one of its atoms is too low, by up to about half where that atom is much the lighter. Reactants and products are each at their lowest found, and apart, from runs that aren't among those timed here. For a metal complex that any cycle doses, a whole silane, H2, O2, O3 and N2O, that is only among the forms in which it lands from the gas. Atoms count as bonded within 1.22 times the sum of their covalent radii plus 0.1 Å, and hollows of different stacking aren't told apart.", "search": "The learned potential PET-MAD began 18 scans and 40 guesses with the bonds half made, and refined the lowest, which it also tried at 24 other places. Another learned potential climbed from 32 copies of the lowest tops. DFT tried 4 of the lowest paths, and a lower one may exist. Moves between sites and conformers are taken to be faster than the step. One calculator jumped between all these structures, which is the likely cause of any warning on its trajectory's energy.", "known_errors": ["Against 15 barriers of small molecules on Ru, Rh, Ir and NiAl, derived from measurements (three are those of functionals that match molecular beams, one of them RPBE), the mean absolute error was 0.41 eV (46% of the mean size) in rev-vdW-DF2, 0.50 (55%) in r²SCAN+rVV10, 0.35 (39%) in optB88-vdW and 0.16 (18%) in RPBE. On average rev-vdW-DF2 put the 7 from the gas 0.56 eV (77%) too low, the 5 splittings on the surface 0.29 eV (31%) too low and the 3 recombinations 0.28 eV (22%) too high. In rev-vdW-DF2, 29 differences between them of over 0.2 eV (0.87 on average) were 58% off, and 86% had the right sign. So rev-vdW-DF2 missed our pass mark (0.2 eV and 25%, with differences under 50% off and 85% right in sign). RPBE met it. Trends between faces are barely tested. No measured case had a halogen, a precursor or a large ligand, or was on Mo or a silicide.", "In all 26 whole reactions that were checked against tabulated enthalpies (of metal halides, carbonyls and RuO₄), all four methods put the way from the gaseous precursor to the film too far uphill, by a mean 1.6 to 1.9 eV a molecule (47% to 57% of the mean size). Their spread doesn't show this error, and how it's shared among the steps is unknown.", "A random 162 steps were searched again on PET-MAD alone, about three times as hard and from another seed. In rev-vdW-DF2 its top was over 0.1 eV lower (about 14% of a typical barrier) in 24, and that much higher in 11. Only 10 of the lower ones were converged saddles that lead to the products, and those were at most 0.5 eV lower.", "As a test of the program alone, VASP made r²SCAN+rVV10 single points on the same structures for 1099 steps of smaller fragments without spin. Its barriers differed from our DFT code's by a mean 0.004 eV (0.6% of their mean size), and by at most 0.03."], "outcome": "The top is a saddle that was converged on DFT's forces, with a negative curvature along its mode. DFT relaxations from its two sides gave the structures before and after it. Those could stop at 0.05 eV/Å, so either may be a shelf and no true minimum.", "top_above_the_reactants_eV": {"rev-vdW-DF2": 0.44, "r²SCAN+rVV10": 0.5, "optB88-vdW": 0.43, "RPBE": 0.54, "range": "0.11 eV, 23% of their mean size (0.07 eV without RPBE)"}, "reaction_energy_eV": {"rev-vdW-DF2": 0.39, "r²SCAN+rVV10": 0.45, "optB88-vdW": 0.39, "RPBE": 0.3, "range": "0.15 eV, 39% of their mean size (0.06 eV without RPBE)", "signs": "agree"}, "rates": {"about": "By transition-state theory, at kT/h over the highest in free energy of the top and the two sides, with no tunnelling, diffusion or count of equivalent paths. Where two fragments meet, a constant is per site, and is to be multiplied by both coverages. The adsorbate's atoms vibrate harmonically on a rigid slab, with imaginary modes and those under 50 cm⁻¹ raised to that, which understates the entropy of what is loosely bound.", "°C": [200, 300, 400], "forward": {"rev-vdW-DF2_zero_point_change_to_the_top_eV": -0.03, "rev-vdW-DF2_prefactor_over_the_top_at_300_°C_per_s": "6.7e+12", "log10_rate_constant_per_s": {"rev-vdW-DF2": [8.4, 9.2, 9.8], "r²SCAN+rVV10": [7.7, 8.7, 9.3], "optB88-vdW": [8.5, 9.3, 9.9], "RPBE": [7.4, 8.3, 9.0], "range": [1.1, 1.0, 0.9], "range_without_RPBE": [0.8, 0.6, 0.6]}}, "backward": {"rev-vdW-DF2_zero_point_change_to_the_top_eV": -0.01, "rev-vdW-DF2_prefactor_over_the_top_at_300_°C_per_s": "2.4e+12", "log10_rate_constant_per_s": {"rev-vdW-DF2": [11.9, 12.0, 12.1], "r²SCAN+rVV10": [11.9, 12.0, 12.1], "optB88-vdW": [12.0, 12.1, 12.2], "RPBE": [9.9, 10.4, 10.7], "range": [2.1, 1.7, 1.5], "range_without_RPBE": [0.1, 0.1, 0.1]}}}, "in_rev-vdW-DF2": {"apart": {"Ti(CH3)Cl3*": "Ti to 4 Al and 1 Ti; C to 1 Al; Cl to 1 Al (×3)", "AlI2*": "Al to 4 Al and 1 Ti; I to 1 Al (×2)", "AlClI2*": "Al to 4 Al and 1 Ti; Cl to 1 Al; I to 1 Al (×2)", "Ti(CH3)Cl2*": "Ti to 4 Al and 1 Ti; C to 1 Al; Cl to 1 Al (×2)"}, "along_the_path": {"before": {"eV_against_the_top_on_the_structures_mesh": -0.36, "parting_Ti1–Cl6_Å": 2.41, "forming_Cl6–Al9_Å": 3.24, "bonded": "Ti to 4 Al and 1 Ti; C to 1 Al; Cl to 1 Al (×3); Al to 4 Al and 1 Ti; I to 1 Al (×2)"}, "top": {"eV_against_the_top_on_the_structures_mesh": 0.0, "parting_Ti1–Cl6_Å": 3.47, "forming_Cl6–Al9_Å": 2.27, "bonded": "Ti to 4 Al and 1 Ti; C to 1 Al; Cl to 1 Al (×3); Al to 4 Al and 1 Ti; I to 1 Al (×2)"}, "after": {"eV_against_the_top_on_the_structures_mesh": -0.01, "parting_Ti1–Cl6_Å": 3.91, "forming_Cl6–Al9_Å": 2.21, "bonded": "Ti to 4 Al and 1 Ti; C to 1 Al; Cl to 1 Al (×2); Al to 4 Al and 1 Ti; I to 1 Al (×2)"}}, "at_the_top": {"bonds_to_the_slab_Å": {"Ti1–Ti(s)": [2.66], "Ti1–Al(s)": [2.74, 2.84, 2.91, 2.94], "C2–Al(s)": [2.16], "Cl6–Al(s)": [2.82], "Cl7–Al(s)": [2.39], "Cl8–Al(s)": [2.43], "Al9–Ti(s)": [2.66], "Al9–Al(s)": [2.8, 2.86, 2.91, 3.02], "I10–Al(s)": [2.78], "I11–Al(s)": [2.91]}, "own_bonds_Å": {"Ti1–C2": 2.28, "Ti1–Cl7": 2.42, "Ti1–Cl8": 2.39, "Cl6–Al9": 2.27, "Al9–I10": 2.93, "Al9–I11": 2.71}, "bader_charge_e": -2.24, "bader_charges_e": {"Ti1": 1.14, "C2": -0.73, "Cl6": -0.83, "Cl7": -0.75, "Cl8": -0.74, "Al9": 0.99, "I10": -0.68, "I11": -0.7}, "work_function_eV": {"clean": 4.29, "with_it": 4.74}, "d_band_centre_of_the_bonded_atoms_when_clean_eV": 1.13, "moment_of_the_cell_μB": 0.1, "largest_move_of_a_slab_atom_Å": 0.2, "wavenumbers_cm-1": "14i 18 30 56 60 68 82 87 91 95 99 144 147 152 162 166 176 191 245 258 265 275 322 366 408 572 632 1206 1346 1387 2820 2916 3006", "structure_Å": "Ti1 0.00 0.00 1.43; C2 1.73 -1.20 2.30; H3 1.48 -0.41 3.05; H4 2.83 -1.24 2.37; H5 1.33 -2.16 2.67; Cl6 2.35 2.23 2.69; Cl7 -1.51 -1.63 2.39; Cl8 -1.32 1.72 2.42; Al9 4.16 2.77 1.43; I10 5.88 0.82 2.77; I11 5.37 4.73 2.85; Ti(s) -0.06 0.12 -1.23; Al(s) 2.09 -1.25 0.17; Al(s) -2.14 -1.31 0.10; Al(s) 2.04 1.53 -0.03; Al(s) -2.10 1.54 0.13; Ti(s) 4.13 2.90 -1.23; Al(s) 6.28 1.51 0.11; Al(s) 6.20 4.35 0.09; Al(s) 2.01 4.32 -0.04"}}, "doubts": ["Some of these results are doubtful; see the notes after them."], "notes_on_the_results": {"doubts": ["Ti(CH3)Cl2* has a moment, but r²SCAN+rVV10 would make the whole slab a magnet. So that method ran without spin, and its energy includes rev-vdW-DF2's change with spin, of -0.01 eV.", "Ti(CH3)Cl2* has a moment in RPBE that differs from rev-vdW-DF2's by over 2 μB, so that energy may include the slab's own magnetism.", "The top has a moment, but r²SCAN+rVV10 would make the whole slab a magnet. So that method ran without spin, and its energy includes rev-vdW-DF2's change with spin, of -0.00 eV.", "The top has a moment in RPBE that differs from rev-vdW-DF2's by over 2 μB, so that energy may include the slab's own magnetism."]}, "run_times": ["a search for a fragment's poses with the learned potential PET-MAD (92 atoms): 930 s on 16 vCPUs (AMD EPYC).", "a search for a step's saddles with the learned potential PET-MAD (95 atoms): 1,915 s on 16 vCPUs (AMD EPYC).", "rev-vdW-DF2 search for a saddle and its ends in our DFT code, with the learned potential PET-MAD choosing the steps, 2 runs (95 atoms): 373 to 14,666 s each on 16 vCPUs (AMD EPYC, Intel Xeon).", "rev-vdW-DF2 relaxation of a slab in our DFT code (84 atoms): 24 s on 16 vCPUs (AMD EPYC).", "rev-vdW-DF2 single point on a slab in our DFT code, with a search for lower electronic states, 4 runs (84 to 95 atoms): 22 to 490 s each on 16 vCPUs (AMD EPYC, Intel Xeon).", "r²SCAN+rVV10 single point on a slab in our DFT code, with a search for lower electronic states, 2 runs (84 to 95 atoms): 85 to 157 s each on 16 vCPUs (AMD EPYC).", "optB88-vdW single point on a slab in our DFT code, with a search for lower electronic states, 2 runs (84 to 95 atoms): 35 to 483 s each on 16 vCPUs (AMD EPYC, Intel Xeon).", "RPBE single point on a slab in our DFT code, with a search for lower electronic states, 2 runs (84 to 95 atoms): 26 to 1,367 s each on 16 vCPUs (AMD EPYC, Intel Xeon).", "searches for saddles and their ends with a learned potential, and not DFT (95 atoms): 11 s on one shared H100.", "rev-vdW-DF2 force constants of an adsorbate by finite differences in our DFT code, 2 runs (95 atoms): 1,318 to 1,672 s each on 16 vCPUs (AMD EPYC)."]}